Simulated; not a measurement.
{"formula": "Fe3P", "space_group": "I-4", "property": "relaxed structure and ground state", "method": {"name": "BEEF-vdW", "program": "VASP 6.6.1", "in_general": "The crystal is relaxed with density functional theory in VASP, a plane-wave PAW code, using BEEF-vdW, a nonlocal van der Waals functional that was trained on molecules, solids and surfaces, with spin. DFT starts from a learned potential's guess (PET-MAD or PET-OMat) where that lies near the starting structure, and from the starting structure too where the guess goes far. A few collinear magnetic orders are tried wherever a moment survives, and the relaxation keeps the starting symmetry unless such an order lowers it. All this is at 0 K, for perfectly ordered crystals, without zero-point energy, spin–orbit coupling or a Hubbard U. VASP gives the energies, forces and stresses, and our own optimiser moves the atoms and the cell, with the stress corrected for the finite cutoff."}, "values": {"volume_Å3_per_atom": 11.42, "density_g_per_cm3": 7.22, "formation_energy_eV_per_atom": -0.32, "band_gap_eV": 0.0, "magnetic_order": "ferromagnetic", "net_spin_moment_μB_per_formula_unit": 6.2, "largest_atomic_spin_moment_μB": 2.41}, "structure": {"cell": {"a": 9.114, "c": 4.398}, "sites": [["Fe", "8g", 0.0293, 0.1371, 0.2432], ["Fe", "8g", 0.0798, 0.6052, 0.0132], ["Fe", "8g", 0.1707, 0.7194, 0.4909], ["P", "8g", 0.0438, 0.2086, 0.745]], "relaxed_in": "BEEF-vdW", "starting_structure": "a calculated one from the Materials Project", "before_relaxation": {"space_group": "I-4", "cell": {"a": 9.099, "c": 4.389}, "sites": [["Fe", "8g", 0.0269, 0.1384, 0.2481], ["Fe", "8g", 0.0817, 0.6032, 0.0112], ["Fe", "8g", 0.1709, 0.717, 0.4893], ["P", "8g", 0.0425, 0.2062, 0.7467]]}}, "notes_on_the_results": {"notes": ["Relaxed Fe₃P: space group I-4, 16 atoms in the primitive cell, 11.42 Å³ per atom, 7.22 g/cm³", "Neighbours: Fe1 has 4 P at 2.29 to 2.33 Å and 10 Fe at 2.49 to 2.89 Å. Fe2 has 2 P at 2.31 and 2.35 Å and 12 Fe at 2.41 to 2.88 Å. Fe3 has 3 P (1 at 2.26, 1 at 2.34 and 1 at 2.42 Å) and 10 Fe at 2.49 to 2.82 Å. P has 9 Fe at 2.26 to 2.42 Å.", "Formation energy: −0.320 eV per atom, from ferromagnetic bcc Fe (space group Im-3m) and black P (space group Cmce; measured enthalpies usually start from red P or else from white P, which lies higher).", "Magnetism: ferromagnetic, with a net moment of 6.20 μB per formula unit (μ₀M = 1.581 T). The moments within atomic spheres, whose radii are about 0.4 of each atom's shortest bond and so grow with it, are Fe1 1.76, Fe2 2.41, Fe3 2.20, P −0.08 μB.", "This is the lowest state found from 24 collinear starts. On the structure relaxed from parallel spins, rougher runs with fewer k-points give the states these energies in meV per Fe, by the share of pairs that are opposed: parallel, 0; none of Fe2–Fe3 at 2.49 Å, none of Fe1–Fe3 at 2.49 Å, all at 2.59 Å and none at 2.67 Å, +57; all of Fe2–Fe3 at 2.49 Å, none of Fe1–Fe3 at 2.49 Å, none at 2.59 Å and none at 2.67 Å, +95. With each relaxed and with the full k-points, the best other state lies 46 meV per Fe higher. The list leaves out further states, from +100 up.", "Band gap (BEEF-vdW): none, so it is a metal. The density of states at the Fermi level, averaged over about 0.1 eV, is 0.91 per eV per atom. Its spin polarisation is 40%, in favour of the minority spin."]}, "run_times": {"this_calculation": ["VASP, BEEF-vdW single point, 27 runs: from 2.1 min to 51 min (both of those: 16 atoms, 160 k-points, spin-polarised, light settings) on 32 vCPUs, summing to 5.1 h.", "The learned potential PET-OMat, finite-difference Hessian to precondition DFT's relaxation, 3 runs: from 15 s (16 atoms) to 17 s (32 atoms) on 4 vCPUs (AMD EPYC), summing to 48 s.", "VASP, BEEF-vdW relaxation, 3 runs (spin-polarised): from 27 min (16 atoms, 160 k-points, 4 steps) to 4.2 h (32 atoms, 72 k-points, 7 steps) on 32 vCPUs (AMD EPYC), summing to 6.3 h.", "VASP, BEEF-vdW single point with band energies (16 atoms, 320 k-points, bands at 101 k-points, spin-polarised): 22 min on 32 vCPUs (AMD EPYC).", "Together these used 375 vCPU-hours."]}}